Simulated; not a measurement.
{"formula": "K2CaZn2Se4", "space_group": "C2/m", "property": "electric field gradients and quadrupole couplings", "method": {"name": "r²SCAN+rVV10", "program": "dft", "known_error": "In our tests on 74 crystals, 83 quadrupole couplings of various elements lay typically 10% from the measured ones, and within 25% four times in five, though small ones can be far off."}, "notes": ["The gradients are for atoms at rest. Vzz is the tensor's principal value of largest size. A coupling is the size of eQVzz/h, for the isotope's tabulated quadrupole moment Q (Stone, IAEA, INDC(NDS)-0833, 2021). A site's number counts its element's sites in the structure's order.", "The remaining notes are on the crystal's structure and ground state.", "The gap in r²SCAN+rVV10 is typically 20 to 30% too narrow, by our tests."], "values": {"sites": {"K": {"Vzz_1e21_V_per_m2": -0.38, "asymmetry": 0.17, "isotope": "39K", "quadrupole_coupling_size_MHz": 0.558, "highest_NQR_line_MHz": 0.28}, "Ca": {"Vzz_1e21_V_per_m2": 3.36, "asymmetry": 0.02, "isotope": "43Ca", "quadrupole_coupling_size_MHz": 3.31, "highest_NQR_line_MHz": 0.709}, "Zn": {"Vzz_1e21_V_per_m2": -3.65, "asymmetry": 0.32, "Vzz_axis": "towards a neighbouring Se", "isotope": "67Zn", "quadrupole_coupling_size_MHz": 10.8, "highest_NQR_line_MHz": 3.16}, "Se1": {"Vzz_1e21_V_per_m2": -9.33, "asymmetry": 0.45}, "Se2": {"Vzz_1e21_V_per_m2": 19.2, "asymmetry": 0.01}}}, "structure": {"cell": {"a": 15.613, "b": 4.091, "c": 7.838, "beta": 109.88}, "sites": [["K", "4i", 0.1246, 0, 0.5461], ["Ca", "2a", 0, 0, 0], ["Zn", "4i", 0.3283, 0, 0.0226], ["Se", "4i", 0.2082, 0, 0.1784], ["Se", "4i", 0.4775, 0, 0.243]], "relaxed_in": "r²SCAN+rVV10", "starting_structure": "a calculated one from the Alexandria database"}, "ground_state": {"method": "r²SCAN+rVV10", "program": "dft", "energy_above_hull_meV_per_atom": 4, "magnetic_order": "none"}, "run_times": {"this_property": ["r²SCAN+rVV10 single point with electric field gradients (9 atoms, 160 k-points): 19 s on 4 vCPUs (Intel Xeon)."]}}